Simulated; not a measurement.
{"formula": "BaCeO3", "space_group": "R-3c", "property": "band gap under pressure", "method": {"name": "r²SCAN, from cells of slightly less and more volume with the shape and atoms relaxed, at 0 K", "program": "dft", "known_error": "In our tests of r²SCAN on nine mostly stiff crystals without moments, the gap's dE/d ln V was on average 1.0 eV from the measured one and its dE/dP 7 meV per GPa, though a soft crystal's error per GPa can be many times that."}, "notes": ["The remaining notes are on the crystal's structure and ground state.", "The gap in r²SCAN is typically 20 to 30% too narrow, by our tests."], "caution": "Some of these results are doubtful; see the notes after them.", "values": {"gap_slope_with_pressure_meV_per_GPa": 11.4, "gap_slope_with_log_volume_eV": -1.34, "least_direct_gap_slope_with_log_volume_eV": -1.34, "hydrostatic_bulk_modulus_GPa": 118}, "structure": {"cell": {"a": 6.273, "c": 15.116}, "sites": [["Ba", "6a", 0, 0, 0.25], ["Ce", "6b", 0, 0, 0], ["O", "18e", 0.4289, 0, 0.25]], "relaxed_in": "r²SCAN", "starting_structure": "a calculated one from the Materials Project"}, "ground_state": {"method": "r²SCAN", "program": "dft", "energy_above_hull_meV_per_atom": 0, "band_gap_eV": 2.52, "magnetic_order": "none"}, "notes_on_the_results": {"notes": ["With 2% less and more volume (steps of 0.02 in ln V), and the shape and atoms relaxed, the pressure changes by +2.46 and −2.27 GPa, which is a bulk modulus of 118 GPa. Each 1% of volume changes a by 0.26% and c by 0.48%.", "The r²SCAN gap changes by +26 meV when squeezed and by −28 meV when stretched, so dE/d ln V is −1.34 eV and dE/dP is 11.4 meV per GPa.", "The gap stays direct, so the least direct gap has nearly the same slope.", "Its elastic constants didn't settle whether the structure is mechanically stable, and these results are for it with its symmetry kept."]}, "run_times": {"this_property": ["r²SCAN relaxation in a fixed cell, 5 runs (10 atoms, 6×6×6 k-mesh): from 5 s to 10 s (both of those: 1 step) on 16 vCPUs (AMD EPYC), summing to 41 s.", "r²SCAN single point with band energies, 3 runs (10 atoms, 4×4×4 k-mesh, bands at 35 k-points): 13 to 15 s each on 4 vCPUs (AMD EPYC), summing to 41 s.", "Together these used 14 vCPU-minutes."]}}